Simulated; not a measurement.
{"formula": "CuTaNbS4", "space_group": "P3m1", "property": "plasma frequency and Fermi velocity", "method": {"name": "r²SCAN+rVV10", "program": "The DFT code and BoltzTraP2 26.3.1", "known_error": "In our tests on 28 metals, its plasma frequencies missed the measured ones by 13% in the median and were mostly too high, most of all in the magnets Fe and FeSn, at 1.7 and 2.6 times the measured."}, "notes": ["BoltzTraP2 interpolated the bands from 558 irreducible k-points. The sums over the Fermi surface are at 300 K, without spin–orbit coupling. The plasma frequency is Drude's, unscreened. All electrons are taken to have one mean free path λ, which isn't calculated. Correlations that make electrons heavier are left out."], "values": {"plasma_frequency_eV": 2.48, "rms_fermi_velocity_1e5_m_per_s": 3.59, "resistivity_times_mean_free_path_1e-16_ohm_m2": 29.7, "lowest_plasma_frequency_eV": 0.42, "highest_plasma_frequency_eV": 3.02, "resistivity_times_mean_free_path_along_best_axis_1e-16_ohm_m2": 20.0, "resistivity_times_mean_free_path_along_worst_axis_1e-16_ohm_m2": 938}, "structure": {"cell": {"a": 3.358, "c": 12.668}, "sites": [["Cu", "1a", 0, 0, 0], ["Ta", "1b", "1/3", "2/3", 0.2951], ["Nb", "1a", 0, 0, 0.7744], ["S", "1a", 0, 0, 0.1723], ["S", "1a", 0, 0, 0.414], ["S", "1b", "1/3", "2/3", 0.6543], ["S", "1b", "1/3", "2/3", 0.9015]], "relaxed_in": "r²SCAN+rVV10", "starting_structure": "a calculated one, made by putting other elements into a structure from the Materials Project or the Crystallography Open Database and relaxing it with the learned potential PET-OMat"}, "ground_state": {"method": "r²SCAN+rVV10", "program": "dft", "energy_above_hull_meV_per_atom": 32, "magnetic_order": "none"}, "notes_on_the_results": {"notes": ["The plasma frequency is 3.02 eV in the ab plane and 0.42 along c, with a root mean square of 2.48. On their own k-mesh, these sums have 0.32 states per eV and atom at the Fermi level.", "The resistivity times λ is 20.0 × 10⁻¹⁶ Ω m² in the ab plane and 938 along c, with a harmonic mean of 29.7."]}, "run_times": {"this_property": ["r²SCAN+rVV10 single point with band energies (7 atoms, 432 k-points, bands at 88 k-points): 17 s on 4 vCPUs (AMD EPYC).", "r²SCAN+rVV10 single point with band energies, 4 runs (7 atoms, 432 k-points): from 10 s (bands at 181 k-points) to 12 s (bands at 558 k-points) on 16 vCPUs (AMD EPYC), summing to 43 s.", "BoltzTraP2, band interpolation and Boltzmann transport, 3 runs (7 atoms, 2 bands): from 3 s (88 irreducible k-points) to 4 s (558 irreducible k-points) on 4 vCPUs (AMD EPYC), summing to 10 s.", "Together these used 13 vCPU-minutes."]}}